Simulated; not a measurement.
{"step": "Ru(acac)3* + O* → Ru(acac)2* + CH3C(O)2CHC(CH3)O*", "covered_by": "O*, 10 in the cell, or 5.9 a nm²", "abbreviations": {"acac": "acetylacetonate, C5H7O2"}, "face": "Ru(10-15)", "about": "Part of a network of reactions for the thermal atomic layer deposition of Ru on itself. The slab was cut from the crystal at rev-vdW-DF2's lattice (a = 2.711, c = 4.276 Å), and is 7.2 Å thick, with its lowest 50% of atoms held. It has narrow (0001) terraces, between steps of both close-packed sorts. In rev-vdW-DF2's tests of this slab with Cl, CO and an adatom, a finer k-mesh than the energies' moved an energy of adsorption by up to 0.01 eV (0.6%), a wider cell (where the site was the same) by 0.01 eV (0.6%), and more held layers by 0.13 eV (7.0%), where the percentages are of those energies' mean size.", "method": "Plane-wave PAW DFT in our DFT code. rev-vdW-DF2 made the structures and vibrations, from starts that learned potentials proposed, and r²SCAN+rVV10, optB88-vdW and RPBE are single points on those structures. optB88-vdW is close kin to rev-vdW-DF2, so their agreement shows little. RPBE has no dispersion, so it binds large fragments too weakly, to the slab and to each other. A star marks what is adsorbed. Energies are electronic, with no zero-point energy unless they say so. PET-MAD ran with D3 dispersion. The slab is Ru100, with its lowest 50 atoms held, in a cell of 1.69 nm² by 27.5 Å, with a dipole correction. Its k-mesh is 2×2 shifted for structures and 2×2 shifted for energies, which are extrapolated from a Gaussian smearing of 0.2 eV. Each energy had a search for lower electronic states. rev-vdW-DF2's also tested for a magnet, and the other methods have spin only where it found one. In a bond or a structure the slab's atoms are marked (s) and the layer's (l), and z is from the slab's highest atom under the layer alone. Atoms count as bonded within 1.22 times the sum of their covalent radii plus 0.1 Å, and hollows of different stacking aren't told apart. Wavenumbers are with the slab held still, so by the reduced mass the stretch of a bond to one of its atoms is too low, by up to about half where that atom is much the lighter. The layer is held still too, so the stretch of a heavy atom's bond to one of its light atoms can be several times too low. The layer's copies are spectators, and whatever the equation names is added to them. Every structure has that same count, which stay whole on the slab but are arranged anew, and its energy is taken against the layer alone, as its own search arranged it, which needn't be the lowest way. What is added can squeeze the spectators into the rest of a small cell, which can cost more than on a wide face at this coverage. Only a metal atom that is added, bare or in a complex, may bond to spectators, and not if one of its ligands is their like. Any other bond to one counts as another species, and so as another step. Whether such a layer would form, or last at a process's temperature, isn't tested here. Each reactant and product is at its lowest found, in a cell of its own with the whole layer. But Ru(acac)3* was sought by landing the free molecule, so a lower form may lie behind a barrier. A path may pass through such a form, and the values still count from the given one.", "the_layer_alone_in_rev-vdW-DF2": {"copies_by_their_bonds": {"O to 3 Ru": 8, "O to 2 Ru": 2}}, "search": "The learned potential PET-MAD began 32 scans, tried tops in 96 further arrangements of the spectators, and refined the lowest. A further search put DFT's top on the clean face among the spectators. DFT tried only the lowest few paths, and a lower one may exist. Moves between sites, of the spectators too, are taken to be faster than the step.", "known_errors": ["Against 15 barriers of small molecules on Ru, Rh, Ir and NiAl, derived from measurements (three are those of functionals that match molecular beams, one of them RPBE), the mean absolute error was 0.41 eV (46% of the mean size) in rev-vdW-DF2, 0.50 (55%) in r²SCAN+rVV10, 0.35 (39%) in optB88-vdW and 0.16 (18%) in RPBE. On average rev-vdW-DF2 put the 7 from the gas 0.56 eV (77%) too low, the 5 splittings on the surface 0.29 eV (31%) too low and the 3 recombinations 0.28 eV (22%) too high. In rev-vdW-DF2, 29 differences between them of over 0.2 eV (0.87 on average) were 58% off, and 86% had the right sign. So rev-vdW-DF2 missed our pass mark (0.2 eV and 25%, with differences under 50% off and 85% right in sign). RPBE met it. Trends between faces are barely tested. No measured case had a halogen, a precursor or a large ligand, or was on Mo or a silicide.", "In all 26 whole reactions that were checked against tabulated enthalpies (of metal halides, carbonyls and RuO₄), all four methods put the way from the gaseous precursor to the film too far uphill, by a mean 1.6 to 1.9 eV a molecule (47% to 57% of the mean size). Their spread doesn't show this error, and how it's shared among the steps is unknown.", "That check is of clean faces. Among spectators only two values were checked, water's binding among O on Ru and CO's barrier to burning among O on Rh (with 0.44 of a layer, against the measured 0.5), and the mean absolute error was 0.18 eV (20% of the mean size) in rev-vdW-DF2, 0.33 (37%) in r²SCAN+rVV10, 0.18 (21%) in optB88-vdW and 0.27 (30%) in RPBE. These are too few for a pass.", "A lower arrangement may exist. A fragment that is no step's reactant has seldom had such a start.", "Of 161 random states and tops on covered faces, a search twice as long from another seed found one lower by over 0.1 eV for 29 (18%), by 1.12 eV at most, and only a higher one for 25. It found one for 1 of the 2 that had none.", "In 14 random cases with no spin in the narrower cells, VASP's r²SCAN+rVV10 gave the saddles' heights over their two ends within 0.008 eV of this program's on average (1.0% of their mean size), and 0.04 eV at worst."], "outcome": "The top is a saddle that was converged on DFT's forces, with a negative curvature along its mode. DFT relaxations from its two sides gave the structures before and after it. Those could stop at 0.05 eV/Å, so either may be a shelf and no true minimum. It's the highest point of a path of several stages, not all of which DFT followed.", "top_above_the_reactants_eV": {"covered": {"rev-vdW-DF2": 1.82, "r²SCAN+rVV10": 1.92, "optB88-vdW": 1.9, "RPBE": 2.04, "range": "0.22 eV, 11% of their mean size (0.10 eV without RPBE)"}}, "rates": {"about": "By transition-state theory, at kT/h over the highest in free energy of the top and the two sides, with no tunnelling, diffusion or count of equivalent paths. Where two fragments meet, a constant is per site, and is to be multiplied by both coverages. The adsorbate's atoms vibrate harmonically on a rigid slab, with imaginary modes and those under 50 cm⁻¹ raised to that, which understates the entropy of what is loosely bound. They leave out the layer's own vibrations and the entropy of its arrangements. The products apart have no energy here, so no rise to them is counted.", "°C": [200, 300, 400], "forward": {"rev-vdW-DF2_zero_point_change_to_the_top_eV": -0.03, "rev-vdW-DF2_prefactor_over_the_top_at_300_°C_per_s": "1.2e+12", "log10_rate_constant_per_s": {"rev-vdW-DF2": [-6.9, -3.6, -1.3], "r²SCAN+rVV10": [-8.0, -4.5, -2.0], "optB88-vdW": [-7.8, -4.3, -1.9], "RPBE": [-9.3, -5.5, -2.9], "range": [2.4, 1.9, 1.6], "range_without_RPBE": [1.1, 0.9, 0.7]}}}, "in_rev-vdW-DF2": {"apart": {"Ru(acac)3*": "Ru to 2 Ru; O to 1 Ru (×5); C to 1 Ru (×2)", "O*": "O to 3 Ru"}, "along_the_path": {"before": {"eV_against_the_top_on_the_structures_mesh": -0.4, "parting_Ru1–O43_Å": 2.06, "forming_C34–O44_Å": 1.47, "bonded": "Ru to 2 Ru; O to 1 Ru (×4); C to 1 Ru (×2); O to 2 Ru"}, "top": {"eV_against_the_top_on_the_structures_mesh": 0.0, "parting_Ru1–O43_Å": 2.67, "forming_C34–O44_Å": 1.47, "bonded": "Ru to 3 Ru; O to 1 Ru (×4); C to 1 Ru (×2); O to 2 Ru (×2)"}, "after": {"eV_against_the_top_on_the_structures_mesh": -0.24, "parting_Ru1–O43_Å": 3.46, "forming_C34–O44_Å": 1.48, "bonded": "Ru to 3 Ru; O to 1 Ru (×4); C to 1 Ru (×2); O to 2 Ru (×2)"}}, "at_the_top": {"bonds_to_the_slab_Å": {"Ru1–Ru(s)": [2.63, 2.71, 3.06], "O15–Ru(s)": [2.16], "C20–Ru(s)": [2.29], "O21–Ru(s)": [2.06], "C22–Ru(s)": [2.27], "O29–Ru(s)": [2.29], "O35–Ru(s)": [1.99], "O43–Ru(s)": [2.17, 2.32], "O44–Ru(s)": [2.08, 2.08]}, "own_bonds_Å": {"C2–C6": 1.51, "Ru1–O7": 2.09, "C6–O7": 1.27, "C6–C8": 1.41, "C8–C10": 1.39, "C10–C11": 1.5, "Ru1–O15": 2.1, "C10–O15": 1.31, "C16–C20": 1.5, "Ru1–O21": 2.02, "C20–O21": 1.38, "C20–C22": 1.44, "C22–C24": 1.42, "C24–C25": 1.49, "Ru1–O29": 2.03, "C24–O29": 1.31, "C30–C34": 1.53, "C34–O35": 1.4, "C34–C36": 1.5, "C36–C38": 1.35, "C38–C39": 1.5, "C38–O43": 1.36, "C34–O44": 1.47}, "bader_charge_e": -1.48, "bader_charges_e": {"Ru1": 1.03, "C2": 0.01, "C6": 0.79, "O7": -1.07, "C8": -0.02, "C10": 0.67, "C11": -0.01, "O15": -1.09, "C16": 0.03, "C20": 0.44, "O21": -0.95, "C22": -0.1, "C24": 0.68, "C25": -0.01, "O29": -1.07, "C30": 0.03, "C34": 0.91, "O35": -0.98, "C36": -0.02, "C38": 0.54, "C39": 0.03, "O43": -1.08, "O44": -0.92}, "work_function_eV": {"the_layer_alone": 5.87, "with_it": 4.28}, "wavenumbers_cm-1": "116i 28 46 65 67 90 106 110 112 119 121 127 165 171 178 186 202 212 215 218 227 233 239 246 249 256 262 267 272 276 282 295 305 323 340 346 351 393 408 421 438 442 467 484 512 517 537 537 563 595 598 605 624 634 657 674 700 768 776 823 830 860 870 894 910 928 928 946 970 989 998 1006 1006 1010 1012 1016 1017 1028 1047 1108 1150 1183 1184 1209 1249 1263 1276 1302 1315 1338 1338 1348 1352 1356 1365 1397 1398 1410 1412 1413 1414 1417 1420 1424 1426 1429 1437 1462 1496 1552 1583 2538 2771 2927 2932 2948 2949 2954 2979 3006 3014 3014 3027 3031 3041 3042 3049 3055 3060 3061 3072 3100", "to_the_nearest_spectators_Å": ["H17–O(l) 2.28", "H27–O(l) 2.37", "H18–O(l) 2.38"], "structure_Å": "Ru1 0.00 0.00 1.07; C2 -0.19 -0.58 5.41; H3 0.63 -0.13 6.00; H4 -0.43 -1.55 5.87; H5 -1.07 0.08 5.46; C6 0.24 -0.76 3.98; O7 -0.45 -0.14 3.11; C8 1.34 -1.61 3.72; H9 1.75 -2.14 4.58; C10 1.98 -1.82 2.51; C11 3.15 -2.76 2.44; H12 2.92 -3.53 1.66; H13 3.31 -3.30 3.39; H14 4.07 -2.22 2.19; O15 1.68 -1.23 1.38; C16 1.80 3.48 2.85; H17 2.83 3.34 2.51; H18 1.56 4.55 2.86; H19 1.71 3.07 3.87; C20 0.85 2.73 1.95; O21 1.24 1.42 1.80; C22 -0.53 3.12 1.88; H23 -0.75 4.07 2.38; C24 -1.69 2.36 1.56; C25 -3.02 2.97 1.82; H26 -3.37 3.56 0.92; H27 -3.78 2.22 2.06; H28 -2.97 3.74 2.60; O29 -1.68 1.14 1.08; C30 0.11 -5.36 2.95; H31 0.88 -4.77 3.49; H32 0.61 -6.10 2.32; H33 -0.53 -5.87 3.68; C34 -0.71 -4.40 2.09; O35 0.12 -3.88 1.09; C36 -1.41 -3.37 2.93; H37 -1.56 -3.66 3.97; C38 -2.09 -2.27 2.52; C39 -3.04 -1.57 3.45; H40 -2.94 -0.48 3.36; H41 -2.85 -1.87 4.49; H42 -4.08 -1.82 3.19; O43 -2.03 -1.72 1.28; O44 -1.83 -5.14 1.51; Ru(s) -0.23 0.33 -1.61; Ru(s) -1.49 -1.89 -0.81; Ru(s) 1.80 1.46 -0.18; Ru(s) 3.07 -1.01 -0.26; Ru(s) 0.45 3.72 -0.08; Ru(s) -2.75 0.56 -0.87; Ru(s) -0.22 -4.26 -0.83; Ru(s) -3.95 -1.72 -0.01; Ru(s) -2.77 -4.28 -0.13; Ru(s) -1.46 -6.50 -0.02; O(l) 3.50 2.43 0.53; O(l) -6.01 1.83 1.36; O(l) 0.84 5.49 0.80"}}, "notes": ["Some of the clean face's values are from a cell of another width."], "doubts": ["Some of these results are doubtful; see the notes after them."], "notes_on_the_results": {"doubts": ["The new bond has already formed in the minimum before this top. DFT didn't follow the way there, so the barrier may be too low.", "On the clean face, the new bond has already formed in the minimum before the top. DFT didn't follow the way there, so the barrier may be too low."]}, "run_times": ["a search for a fragment's layers with the learned potential PET-MAD (140 atoms): 4,876 s on 16 vCPUs (AMD EPYC).", "anneals by molecular dynamics, and relaxations with a learned potential, and not DFT (110 atoms): 48 s on one shared H100.", "relaxations with a learned potential, and not DFT (110 atoms): 1 s on one shared H100.", "rev-vdW-DF2 relaxation of a slab in our DFT code, 5 runs (110 atoms): 116 to 315 s each on 16 vCPUs (AMD EPYC).", "rev-vdW-DF2 single point on a slab in our DFT code, with a search for lower electronic states, 4 runs (110 to 154 atoms): 84 to 1,259 s each on 16 vCPUs (AMD EPYC, Intel Xeon).", "a search for a fragment's poses with the learned potential PET-MAD (143 atoms): 3,993 s on 16 vCPUs (Intel Xeon).", "a search for a step's saddles with the learned potential PET-MAD, 3 runs (144 to 154 atoms): 1,899 to 6,987 s each on 16 vCPUs (AMD EPYC, Intel Xeon).", "a search for a fragment's poses among spectators with the learned potential PET-MAD (153 atoms): 2,736 s on 16 vCPUs (AMD EPYC).", "rev-vdW-DF2 search for a saddle and its ends in our DFT code, with the learned potential PET-MAD choosing the steps (154 atoms): 3,581 s on 16 vCPUs (Intel Xeon).", "r²SCAN+rVV10 single point on a slab in our DFT code, with a search for lower electronic states, 2 runs (110 to 154 atoms): 303 to 429 s each on 16 vCPUs (AMD EPYC).", "optB88-vdW single point on a slab in our DFT code, with a search for lower electronic states, 2 runs (110 to 154 atoms): 89 to 210 s each on 16 vCPUs (AMD EPYC, Intel Xeon).", "RPBE single point on a slab in our DFT code, with a search for lower electronic states, 2 runs (110 to 154 atoms): 56 to 164 s each on 16 vCPUs (AMD EPYC, Intel Xeon).", "rev-vdW-DF2 force constants of an adsorbate by finite differences in our DFT code, 8 runs (154 atoms): 1,503 to 5,218 s each on 16 vCPUs (AMD EPYC, Intel Xeon)."]}